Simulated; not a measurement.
{"formula": "Li2Si", "space_group": "R-3m", "property": "Seebeck coefficient against doping and temperature", "of": {"carriers": "electrons"}, "method": {"name": "Boltzmann equation at a constant relaxation time, on r²SCAN's bands with spin–orbit coupling", "program": "The DFT code and BoltzTraP2 26.3.1", "known_error": "In our tests on six undoped semimetals at 300 K, it had the wrong sign in four, and missed the measured coefficients by 9 to 177 μV/K. In later tests with the DFT code on ScAs and WSi₂, whose bands overlap by over 1 eV, it had the right signs, and missed their small coefficients by up to 7 μV/K. Our only test on a doped crystal whose bands overlap by over 0.1 eV in r²SCAN was Cu₃SbSe₄, which is really a semiconductor, and there it missed measured coefficients by up to 340 μV/K."}, "notes": ["Each mass is that of one parabolic band with as many electrons and the same conductivity or Seebeck coefficient. Those are of the electrons alone, and count the undoped crystal's own among them.", "The values without an axis are for grains of all orientations side by side.", "While one sign of carrier conducts, the coefficient depends on how the relaxation time changes with energy, and not on its length. The second set of values has scattering in proportion to the density of states, which in doped crystals missed measurements by more, nearly always falling short, and sometimes had the wrong sign. Among undoped semimetals it had the measured sign in CoSi, NbP, NbAs, TaAs and ScAs, but on r²SCAN's bands not in Fe₂VAl.", "Doping only moves the Fermi level in the static crystal's bands, which is crude at 10²¹ per cm³. Phonon drag and polarons are left out, and whether the crystal can be so doped or so heated isn't calculated.", "The remaining notes are on the crystal's structure and ground state.", "A real form can lie above another if it is made at high pressure or temperature. DFT can also misrank two forms, as r²SCAN puts rutile above anatase, and hcp Co above bcc."], "caution": "Some of these results are doubtful; see the notes after them.", "values": {"net_doping_per_cm3": [1e+18, 1e+19, 1e+20, 1e+21], "seebeck_coefficient_microvolt_per_K": {"300 K": [-3, -3, -3, -2], "600 K": [-5, -5, -5, -4], "900 K": [-8, -8, -8, -6]}, "seebeck_coefficient_with_scattering_by_density_of_states_microvolt_per_K": {"300 K": [-1, -1, -1, 1], "600 K": [-1, -1, -1, 2], "900 K": [-1, -1, -1, 2]}, "seebeck_coefficient_by_axis_microvolt_per_K": {"a": {"300 K": [-2, -2, -2, -2], "600 K": [-5, -5, -5, -3], "900 K": [-7, -7, -7, -5]}, "c": {"300 K": [-5, -5, -5, -5], "600 K": [-10, -10, -10, -10], "900 K": [-15, -15, -15, -16]}}, "conductivity_over_relaxation_time_1e18_per_ohm_m_s": {"300 K": [350, 350, 350, 360], "600 K": [350, 350, 350, 360], "900 K": [350, 350, 350, 360]}, "conductivity_over_relaxation_time_by_axis_1e18_per_ohm_m_s": {"a": {"300 K": [470, 470, 470, 480], "600 K": [470, 470, 470, 480], "900 K": [460, 460, 470, 480]}, "c": {"300 K": [120, 120, 120, 130], "600 K": [120, 120, 120, 130], "900 K": [120, 120, 120, 130]}}, "undoped_seebeck_coefficient_microvolt_per_K": {"300 K": -3, "600 K": -5, "900 K": -8}, "undoped_seebeck_coefficient_with_scattering_by_density_of_states_microvolt_per_K": {"300 K": -1, "600 K": -1, "900 K": -1}, "undoped_seebeck_coefficient_by_axis_microvolt_per_K": {"a": {"300 K": -2, "600 K": -5, "900 K": -7}, "c": {"300 K": -5, "600 K": -10, "900 K": -15}}, "undoped_conductivity_over_relaxation_time_1e18_per_ohm_m_s": {"300 K": 350, "600 K": 350, "900 K": 350}, "undoped_conductivity_over_relaxation_time_by_axis_1e18_per_ohm_m_s": {"a": {"300 K": 470, "600 K": 470, "900 K": 460}, "c": {"300 K": 120, "600 K": 120, "900 K": 120}}, "undoped_carriers_of_each_sign_per_cm3": {"300 K": 4e+21, "600 K": 4e+21, "900 K": 4e+21}, "fermi_level_above_the_conduction_band_bottom_eV": {"300 K": [0.97, 0.98, 0.98, 1.07], "600 K": [0.97, 0.97, 0.98, 1.07], "900 K": [0.97, 0.97, 0.98, 1.07]}, "conductivity_mass_in_electron_masses": {"300 K": [0.57, 0.57, 0.57, 0.61], "600 K": [0.57, 0.57, 0.57, 0.62], "900 K": [0.58, 0.58, 0.58, 0.62]}, "seebeck_mass_in_electron_masses": {"300 K": [0.53, 0.53, 0.52, 0.49], "600 K": [0.52, 0.52, 0.52, 0.47], "900 K": [0.51, 0.51, 0.51, 0.46]}, "highest_power_factor_over_relaxation_time_1e10_W_per_m_K2_s": {"300 K": 0.27, "600 K": 1.0, "900 K": 2.1}, "doping_at_that_power_factor_per_cm3": {"300 K": 1e+17, "600 K": 1e+17, "900 K": 1e+17}, "seebeck_coefficient_at_that_power_factor_microvolt_per_K": {"300 K": -3, "600 K": -5, "900 K": -8}, "overlap_of_these_bands_eV": 2.98}, "structure": {"cell": {"a": 4.343, "c": 18.48}, "sites": [["Li", "6c", 0, 0, 0.1448], ["Li", "6c", 0, 0, 0.2949], ["Si", "6c", 0, 0, 0.4387]], "relaxed_in": "r²SCAN", "starting_structure": "a calculated one from the Materials Project"}, "ground_state": {"method": "r²SCAN", "program": "dft", "energy_above_hull_meV_per_atom": 37, "magnetic_order": "none"}, "notes_on_the_results": {"notes": ["The undoped crystal's own electrons and holes change the coefficient by 10 μV/K or more up to 10²¹ per cm³ at 300 K, up to 10²¹ at 600 K and up to 10²¹ at 900 K, and the second set's often at heavier doping and lower temperature too. Those values hang on the overlap, and on giving electrons and holes the same relaxation time. r²SCAN can close a real gap. HSE06 gives these bands no gap.", "The bands have an overlap of 2.98 eV, against an overlap of 2.82 eV without spin–orbit coupling. A narrow gap or an overlap can change much with the method, and these results with it.", "Within 0.3 eV of their bottom, the conduction bands have minima at a point near k = (0.28, 0.28, 0) (6 valleys). Here k is in the reciprocal axes of the conventional cell. Valleys with a barrier of under 15 meV between them count as one.", "BoltzTraP2 interpolated the bands from 821 k-points that symmetry leaves distinct, and misses further points in and around the overlap by about 4 meV.", "If the real crystal has a gap, even HSE06 may leave it too narrow or closed, since the structure was relaxed without one, which can move the bonds that set it.", "The undoped values hang on the overlap, and the coefficient above all on the assumption that electrons and holes have the same relaxation time.", "The highest power factor is sought among the dopings of 10¹⁷ to 10²¹ per cm³ that give the coefficient the carriers' own sign, and leave the Fermi level within 0.5 eV of the overlap. At 300, 600 and 900 K it is still rising at one of those limits. At 300, 600 and 900 K its coefficient is under 100 μV/K in size, so the carriers' own conduction of heat would leave a poor thermoelectric.", "The remaining notes are on the crystal's structure and ground state.", "Another structure of this formula, one from OQMD in space group C2/m, lies 32 meV per atom below the crystal."]}, "run_times": {"this_property": ["r²SCAN+SOC single point with band energies, 4 runs (6 atoms, 675 k-points): from 6 s (bands at 48 k-points) to 11 s (bands at 259 k-points) on 16 vCPUs (AMD EPYC), summing to 38 s.", "BoltzTraP2, band interpolation and Boltzmann transport (6 atoms, 9 bands, 821 irreducible k-points): 33 s on 4 vCPUs (Intel Xeon).", "BoltzTraP2, band interpolation and search for valleys (6 atoms, 9 bands, 821 irreducible k-points): 27 s on 4 vCPUs (Intel Xeon).", "Together these used 14 vCPU-minutes."]}}